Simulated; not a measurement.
{"material": "Ag(111) on ZnGa₂O₄(001) (spinel structure)", "family": "metal films on oxides and halides", "design": {"metal": "Ag(111)", "substrate": "ZnGa2O4(001)"}, "interface": "Ag(111) on ZnGa₂O₄(001) (spinel structure)", "metal_structure": "fcc", "model": "A clean film on a clean face, at 0 K. It is strained to a common cell with at least six of its atoms to a layer, and never to a smaller one or a multiple of that, even where the two lattices match, so it usually meets the face at many different sites. The work of adhesion is the work to part them, or twice the metal's surface energy if that is less. The contact angle follows from it by the Young–Dupré equation.", "method": "r²SCAN+rVV10 with PAW at 450 eV, in the DFT code. The learned potential PET-MAD searched for the face's reconstruction and the film's placing, and DFT relaxed the lowest that it found, with the ceramic's lower half held and the film's outer layers rigid. There is no dipole correction. Each material's crystal and surface energy, and an insulator's band edges, were calculated once beforehand, and aren't among this design's timed runs.", "check_against_measurements": {"summary": "The work of adhesion was compared with published wetting, mostly read at second hand (Harding 1970, Ogino 1973, Li 1992, Gladkikh 2015, and others). Nearly all is of liquid drops, whose works were divided by 0.78, the median ratio of the liquids' measured tensions to the calculated surface energies. On 46 pairs, changes were 0.73 J/m² off, against 0.84 for predicting none, but changes of substrate alone were no better than predicting none, and Fe, Co and Ni on silica came out about 1 J/m² too low. So the least change is supported only for a change of metal. A single contact angle, fitted to all pairs, does better, at 0.60. Pairs that reacted in the laboratory were left out, though some are allowed here, such as Ti on MgO. The angle was not scored, and the height and the barrier are unchecked. Three pairs that were found later, on Y₂O₃ and BaTiO₃, were missed by 0.4 to 0.6 J/m², and leave those figures nearly as they are. Only 16 of the listed crystals were compared, so the rest are unchecked, as are films of Sb, Bi and compounds.", "properties": {"work of adhesion": {"bar": "missed, with an error in a change of 0.73 J/m² where at most 0.45 was allowed, and 73% of signs right where 80% were needed", "least_change_taken_as_resolved": "0.8 J/m²"}}, "failed": {"a work of adhesion's change between two substrates": "an error in a change of 0.68 J/m², against a bar of 0.45 and 0.60 for predicting no change"}}, "warnings": ["This face is polar, so half of its outermost plane was moved to the slab's other side. A real one may be compensated otherwise.", "To fit the cell, the film is strained by over 7% in one direction, far more than a thick film would hold. The work to part is that strained film's, while the metal's surface energy, which sets the contact angle and caps the work of adhesion, is the unstrained one."], "caution": "Some of these results are doubtful; see the notes after them.", "work_of_adhesion_J_per_m2": 1.0, "work_to_part_J_per_m2": 1.0, "work_to_part_before_sides_relax_J_per_m2": 1.32, "work_to_part_by_PET_MAD_J_per_m2": 0.64, "given_back_as_sides_relax_J_per_m2": {"film": 0.05, "ceramic": 0.27}, "contact_angle_degrees": 101, "metal_surface_energy_J_per_m2": 1.24, "ceramic_surface_energy_mean_of_both_faces_J_per_m2": 1.59, "first_layer_above_highest_ceramic_atom_angstrom": 1.84, "first_layer_to_nearest_ceramic_atom": {"Ag–Zn": {"least_angstrom": 2.53, "mean_angstrom": 3.53, "film_atoms": 20, "film_atoms_near_the_least": 5, "near_means_within_angstrom": 0.35}, "Ag–O": {"least_angstrom": 2.42, "mean_angstrom": 2.94, "film_atoms": 20, "film_atoms_near_the_least": 8, "near_means_within_angstrom": 0.35}, "Ag–Ga": {"least_angstrom": 3.09, "mean_angstrom": 3.4, "film_atoms": 20, "film_atoms_near_the_least": 14, "near_means_within_angstrom": 0.35}}, "in_the_top_angstrom_of_a_cell_of_the_bare_face": "1 Zn, 8 O and 4 Ga", "area_angstrom2": 138.0, "film_principal_strains": [0.0525, -0.0885], "angle_as_laid_between_film_shortest_in_plane_bond_and_face_shortest_repeat_degrees": 8.1, "k_mesh": [2, 2, 1], "electron_barrier_with_HSE06_edges_eV": 1.2, "ceramic_HSE06_gap_on_its_mesh_eV": 4.47, "barrier_range_over_the_middle_atoms_eV": 0.68, "barrier_definition": "The bulk's HSE06 conduction edge, lined up on the electrostatic potential at the slab's middle atoms, less the slab's r²SCAN+rVV10 Fermi level. The range is the span of those atoms' line-ups. That span is between single sites of a thin, relaxed slab, and isn't the mean's error. In 173 test designs the innermost atoms alone moved the mean by at most about 0.25 eV.", "bulk_HSE06_and_r2SCAN_edges_seconds_on_16_CPUs": 36, "structure_relaxed_by_PET_MAD": {"cell_angstrom": [[0.0, 11.747, 0.0], [-11.747, 0.0, 0.0], [0.0, 0.0, 27.662]], "elements": ["Zn", "Zn", "O", "O", "O", "O", "O", "O", "O", "O", "Ga", "Ga", "Ga", "Ga", "Ga", "Ga", "Ga", "Ga", "O", "O", "O", "O", "O", "O", "O", "O", "Zn", "Zn", "Zn", "Zn", "O", "O", "O", "O", "O", "O", "O", "O", "Ga", "Ga", "Ga", "Ga", "Ga", "Ga", "Ga", "Ga", "O", "O", "O", "O", "O", "O", "O", "O", "Zn", "Zn", "Zn", "Zn", "O", "O", "O", "O", "O", "O", "O", "O", "Ga", "Ga", "Ga", "Ga", "Ga", "Ga", "Ga", "Ga", "O", "O", "O", "O", "O", "O", "O", "O", "Zn", "Zn", "Zn", "Zn", "O", "O", "O", "O", "O", "O", "O", "O", "Ga", "Ga", "Ga", "Ga", "Ga", "Ga", "Ga", "Ga", "O", "O", "O", "O", "O", "O", "O", "O", "Zn", "Zn", "Ag", "Ag", "Ag", "Ag", "Ag", "Ag", "Ag", "Ag", "Ag", "Ag", "Ag", "Ag", "Ag", "Ag", "Ag", "Ag", "Ag", "Ag", "Ag", "Ag", "Ag", "Ag", "Ag", "Ag", "Ag", "Ag", "Ag", "Ag", "Ag", "Ag", "Ag", "Ag", "Ag", "Ag", "Ag", "Ag", "Ag", "Ag", "Ag", "Ag", "Ag", "Ag", "Ag", "Ag", "Ag", "Ag", "Ag", "Ag", "Ag", "Ag", "Ag", "Ag", "Ag", "Ag", "Ag", "Ag", "Ag", "Ag", "Ag", "Ag", "Ag", "Ag", "Ag", "Ag", "Ag", "Ag", "Ag", "Ag", "Ag", "Ag", "Ag", "Ag", "Ag", "Ag", "Ag", "Ag", "Ag", "Ag", "Ag", "Ag"], "positions_angstrom": [[-8.845, 7.26, 5.5], [-2.971, 1.386, 5.5], [-0.075, 11.529, 5.812], [-5.949, 5.655, 5.812], [-11.687, 5.662, 5.837], [-5.813, 11.536, 5.837], [-11.698, 8.982, 5.816], [-5.825, 3.109, 5.816], [-0.064, 3.116, 5.792], [-5.938, 8.99, 5.792], [-7.298, 4.307, 5.978], [-1.425, 10.181, 5.978], [-1.386, 4.456, 6.042], [-7.26, 10.33, 6.042], [-10.335, 4.307, 5.982], [-4.461, 10.18, 5.982], [-4.499, 4.455, 6.044], [-10.373, 10.328, 6.044], [-8.822, 5.505, 5.52], [-2.948, 11.378, 5.52], [-2.939, 5.584, 6.001], [-8.812, 11.458, 6.001], [-8.811, 3.104, 6.032], [-2.938, 8.978, 6.032], [-2.947, 3.091, 5.965], [-8.821, 8.965, 5.965], [-0.017, 7.323, 6.826], [-5.89, 1.45, 6.826], [-0.024, 1.449, 6.78], [-5.898, 7.323, 6.78], [-10.124, 4.416, 7.949], [-4.25, 10.29, 7.949], [-4.261, 4.379, 7.982], [-10.135, 10.252, 7.982], [-7.507, 4.427, 7.955], [-1.633, 10.301, 7.955], [-1.622, 4.367, 7.987], [-7.496, 10.241, 7.987], [-8.805, 2.901, 7.93], [-2.932, 8.774, 7.93], [-2.947, 2.924, 8.084], [-8.82, 8.798, 8.084], [-2.933, 5.865, 7.937], [-8.807, 11.738, 7.937], [-8.821, 5.813, 8.22], [-2.947, 11.686, 8.22], [-1.61, 7.318, 8.068], [-7.484, 1.445, 8.068], [-7.514, 7.297, 8.084], [-1.64, 1.424, 8.084], [-4.289, 7.318, 7.998], [-10.163, 1.445, 7.998], [-10.119, 7.296, 8.074], [-4.246, 1.422, 8.074], [0.0, 10.279, 9.057], [-5.874, 4.405, 9.057], [0.0, 4.405, 9.057], [-5.874, 10.279, 9.057], [-2.958, 8.679, 9.987], [-8.826, 2.805, 9.974], [-8.826, 8.652, 10.076], [-2.952, 2.779, 10.082], [-2.956, 5.989, 9.992], [-8.83, 0.118, 9.98], [-8.828, 6.005, 10.14], [-2.95, 0.127, 10.146], [-10.286, 1.461, 9.98], [-4.411, 7.334, 9.98], [-10.292, 7.349, 10.141], [-4.412, 1.461, 10.159], [-1.505, 7.328, 10.028], [-7.369, 1.451, 10.021], [-1.485, 1.478, 10.156], [-7.361, 7.344, 10.143], [-0.014, 8.66, 10.158], [-5.876, 2.78, 10.155], [-11.756, 2.795, 10.16], [-5.89, 8.656, 10.161], [0.006, 6.016, 10.177], [-5.868, 0.129, 10.174], [-11.773, 0.145, 10.156], [-5.899, 6.014, 10.15], [-8.825, 4.338, 11.249], [-2.963, 10.218, 11.286], [-2.927, 4.416, 11.234], [-8.809, 10.299, 11.207], [-1.372, 7.332, 12.057], [-7.245, 1.443, 12.029], [-1.213, 1.476, 12.193], [-7.1, 7.315, 12.186], [-10.396, 1.481, 12.029], [-4.537, 7.326, 12.044], [-10.557, 7.363, 12.198], [-4.691, 1.454, 12.218], [-11.764, 5.826, 12.106], [-5.89, 11.679, 12.108], [-0.022, 11.711, 12.086], [-5.876, 5.812, 12.069], [-11.784, 8.862, 12.082], [-5.876, 2.96, 12.086], [0.004, 2.98, 12.1], [-5.88, 8.833, 12.098], [-10.452, 4.401, 12.391], [-4.61, 10.239, 12.396], [-10.46, 10.312, 12.328], [-4.592, 4.416, 12.339], [-1.296, 10.255, 12.365], [-7.174, 4.352, 12.349], [-1.285, 4.415, 12.352], [-7.186, 10.264, 12.354], [-2.964, 7.272, 13.122], [-8.814, 1.438, 13.099], [-21.614, 14.004, 15.282], [-16.9, 13.387, 14.907], [-19.266, 15.166, 14.799], [-21.608, 16.862, 14.729], [-12.238, 12.915, 14.903], [-14.559, 14.611, 14.71], [-16.87, 16.363, 14.812], [-19.288, 18.208, 14.565], [-21.634, 19.868, 14.406], [-12.24, 15.798, 15.164], [-14.533, 17.516, 15.222], [-16.896, 19.254, 15.088], [-19.283, 21.091, 14.82], [-21.631, 11.13, 14.63], [-12.189, 18.754, 15.152], [-14.56, 20.496, 15.226], [-16.888, 10.446, 15.047], [-19.267, 12.217, 15.212], [-12.223, 9.931, 15.002], [-14.558, 11.666, 14.903], [-20.886, 12.554, 17.534], [-16.282, 12.068, 17.372], [-18.604, 13.905, 17.389], [-20.934, 15.653, 17.421], [-11.516, 11.465, 17.289], [-13.911, 13.235, 17.269], [-16.228, 15.001, 17.236], [-18.621, 16.83, 17.058], [-20.992, 18.578, 16.894], [-11.516, 14.343, 17.497], [-13.851, 16.092, 17.493], [-16.247, 17.862, 17.488], [-18.636, 19.663, 17.356], [-20.969, 21.451, 17.028], [-11.492, 17.321, 17.472], [-13.868, 19.06, 17.533], [-16.248, 20.822, 17.482], [-18.584, 10.776, 17.47], [-11.532, 20.295, 17.438], [-13.901, 10.338, 17.438], [-20.219, 11.18, 19.809], [-15.52, 10.593, 19.809], [-17.869, 12.355, 19.809], [-20.219, 14.117, 19.809], [-10.821, 10.005, 19.809], [-13.17, 11.768, 19.809], [-15.52, 13.53, 19.809], [-17.869, 15.292, 19.809], [-20.219, 17.054, 19.809], [-10.821, 12.942, 19.809], [-13.17, 14.704, 19.809], [-15.52, 16.466, 19.809], [-17.869, 18.228, 19.809], [-20.219, 19.991, 19.809], [-10.821, 15.879, 19.809], [-13.17, 17.641, 19.809], [-15.52, 19.403, 19.809], [-17.869, 21.165, 19.809], [-10.821, 18.816, 19.809], [-13.17, 20.578, 19.809], [-21.785, 14.313, 22.162], [-17.086, 13.725, 22.162], [-19.436, 15.487, 22.162], [-21.785, 17.25, 22.162], [-12.387, 13.138, 22.162], [-14.737, 14.9, 22.162], [-17.086, 16.662, 22.162], [-19.436, 18.424, 22.162], [-21.785, 20.186, 22.162], [-12.387, 16.075, 22.162], [-14.737, 17.837, 22.162], [-17.086, 19.599, 22.162], [-19.436, 21.361, 22.162], [-21.785, 11.376, 22.162], [-12.387, 19.012, 22.162], [-14.737, 20.774, 22.162], [-17.086, 10.788, 22.162], [-19.436, 12.551, 22.162], [-12.387, 10.201, 22.162], [-14.737, 11.963, 22.162]]}, "structure_relaxed_by_DFT": {"cell_angstrom": [[0.0, 11.747, 0.0], [-11.747, 0.0, 0.0], [0.0, 0.0, 27.662]], "elements": ["Zn", "Zn", "O", "O", "O", "O", "O", "O", "O", "O", "Ga", "Ga", "Ga", "Ga", "Ga", "Ga", "Ga", "Ga", "O", "O", "O", "O", "O", "O", "O", "O", "Zn", "Zn", "Zn", "Zn", "O", "O", "O", "O", "O", "O", "O", "O", "Ga", "Ga", "Ga", "Ga", "Ga", "Ga", "Ga", "Ga", "O", "O", "O", "O", "O", "O", "O", "O", "Zn", "Zn", "Zn", "Zn", "O", "O", "O", "O", "O", "O", "O", "O", "Ga", "Ga", "Ga", "Ga", "Ga", "Ga", "Ga", "Ga", "O", "O", "O", "O", "O", "O", "O", "O", "Zn", "Zn", "Zn", "Zn", "O", "O", "O", "O", "O", "O", "O", "O", "Ga", "Ga", "Ga", "Ga", "Ga", "Ga", "Ga", "Ga", "O", "O", "O", "O", "O", "O", "O", "O", "Zn", "Zn", "Ag", "Ag", "Ag", "Ag", "Ag", "Ag", "Ag", "Ag", "Ag", "Ag", "Ag", "Ag", "Ag", "Ag", "Ag", "Ag", "Ag", "Ag", "Ag", "Ag", "Ag", "Ag", "Ag", "Ag", "Ag", "Ag", "Ag", "Ag", "Ag", "Ag", "Ag", "Ag", "Ag", "Ag", "Ag", "Ag", "Ag", "Ag", "Ag", "Ag", "Ag", "Ag", "Ag", "Ag", "Ag", "Ag", "Ag", "Ag", "Ag", "Ag", "Ag", "Ag", "Ag", "Ag", "Ag", "Ag", "Ag", "Ag", "Ag", "Ag", "Ag", "Ag", "Ag", "Ag", "Ag", "Ag", "Ag", "Ag", "Ag", "Ag", "Ag", "Ag", "Ag", "Ag", "Ag", "Ag", "Ag", "Ag", "Ag", "Ag"], "positions_angstrom": [[-8.845, 7.26, 5.5], [-2.971, 1.386, 5.5], [-0.075, 11.529, 5.812], [-5.949, 5.655, 5.812], [-11.687, 5.662, 5.837], [-5.813, 11.536, 5.837], [-11.698, 8.982, 5.816], [-5.825, 3.109, 5.816], [-0.064, 3.116, 5.792], [-5.938, 8.99, 5.792], [-7.298, 4.307, 5.978], [-1.425, 10.181, 5.978], [-1.386, 4.456, 6.042], [-7.26, 10.33, 6.042], [-10.335, 4.307, 5.982], [-4.461, 10.18, 5.982], [-4.499, 4.455, 6.044], [-10.373, 10.328, 6.044], [-8.822, 5.505, 5.52], [-2.948, 11.378, 5.52], [-2.939, 5.584, 6.001], [-8.812, 11.458, 6.001], [-8.811, 3.104, 6.032], [-2.938, 8.978, 6.032], [-2.947, 3.091, 5.965], [-8.821, 8.965, 5.965], [-0.017, 7.323, 6.826], [-5.89, 1.45, 6.826], [-0.024, 1.449, 6.78], [-5.898, 7.323, 6.78], [-10.124, 4.416, 7.949], [-4.25, 10.29, 7.949], [-4.261, 4.379, 7.982], [-10.135, 10.252, 7.982], [-7.507, 4.427, 7.955], [-1.633, 10.301, 7.955], [-1.622, 4.367, 7.987], [-7.496, 10.241, 7.987], [-8.805, 2.901, 7.93], [-2.932, 8.774, 7.93], [-2.947, 2.924, 8.084], [-8.82, 8.798, 8.084], [-2.933, 5.865, 7.937], [-8.807, 11.738, 7.937], [-8.821, 5.813, 8.22], [-2.947, 11.686, 8.22], [-1.61, 7.318, 8.068], [-7.484, 1.445, 8.068], [-7.514, 7.297, 8.084], [-1.64, 1.424, 8.084], [-4.289, 7.318, 7.998], [-10.163, 1.445, 7.998], [-10.119, 7.296, 8.074], [-4.246, 1.422, 8.074], [0.0, 10.279, 9.057], [-5.874, 4.405, 9.057], [0.0, 4.405, 9.057], [-5.874, 10.279, 9.057], [-2.961, 8.679, 9.969], [-8.826, 2.803, 9.957], [-8.83, 8.655, 10.062], [-2.953, 2.782, 10.068], [-2.959, 5.99, 9.975], [-8.83, 0.117, 9.966], [-8.831, 6.004, 10.126], [-2.951, 0.128, 10.131], [-10.287, 1.46, 9.988], [-4.418, 7.334, 9.984], [-10.291, 7.349, 10.154], [-4.41, 1.464, 10.17], [-1.506, 7.328, 10.029], [-7.368, 1.452, 10.024], [-1.486, 1.479, 10.168], [-7.367, 7.344, 10.158], [-0.014, 8.661, 10.136], [-5.875, 2.782, 10.139], [-11.757, 2.795, 10.144], [-5.9, 8.658, 10.142], [0.006, 6.018, 10.157], [-5.866, 0.131, 10.156], [-11.774, 0.144, 10.142], [-5.907, 6.014, 10.133], [-8.828, 4.338, 11.248], [-2.968, 10.223, 11.286], [-2.938, 4.418, 11.24], [-8.819, 10.3, 11.218], [-1.374, 7.339, 12.024], [-7.245, 1.448, 12.001], [-1.214, 1.477, 12.169], [-7.109, 7.318, 12.166], [-10.397, 1.476, 12.003], [-4.548, 7.328, 11.999], [-10.56, 7.366, 12.168], [-4.691, 1.456, 12.19], [-11.769, 5.827, 12.088], [-5.893, 11.68, 12.092], [-0.023, 11.71, 12.075], [-5.888, 5.811, 12.054], [-11.786, 8.872, 12.062], [-5.877, 2.968, 12.073], [-0.003, 2.982, 12.09], [-5.9, 8.84, 12.084], [-10.46, 4.402, 12.346], [-4.619, 10.237, 12.354], [-10.469, 10.309, 12.302], [-4.604, 4.421, 12.304], [-1.299, 10.262, 12.319], [-7.176, 4.355, 12.311], [-1.286, 4.42, 12.308], [-7.187, 10.274, 12.313], [-2.976, 7.282, 13.068], [-8.815, 1.396, 13.068], [-21.594, 14.014, 15.204], [-16.87, 13.408, 14.866], [-19.236, 15.175, 14.779], [-21.571, 16.876, 14.66], [-12.212, 12.897, 14.915], [-14.526, 14.616, 14.837], [-16.849, 16.362, 14.846], [-19.241, 18.186, 14.617], [-21.582, 19.876, 14.35], [-12.188, 15.803, 15.082], [-14.49, 17.528, 15.132], [-16.859, 19.262, 15.036], [-19.262, 21.064, 14.913], [-21.595, 11.111, 14.729], [-12.141, 18.754, 15.076], [-14.527, 20.493, 15.15], [-16.87, 10.45, 14.962], [-19.221, 12.229, 15.118], [-12.194, 9.934, 14.967], [-14.539, 11.676, 14.884], [-20.88, 12.553, 17.431], [-16.244, 12.051, 17.283], [-18.59, 13.872, 17.32], [-20.926, 15.643, 17.331], [-11.506, 11.449, 17.268], [-13.879, 13.209, 17.279], [-16.215, 14.974, 17.239], [-18.598, 16.793, 17.107], [-20.985, 18.582, 16.848], [-11.5, 14.347, 17.406], [-13.844, 16.094, 17.389], [-16.22, 17.859, 17.393], [-18.606, 19.63, 17.312], [-20.936, 21.43, 17.171], [-11.484, 17.314, 17.386], [-13.855, 19.052, 17.443], [-16.236, 20.821, 17.389], [-18.549, 10.793, 17.371], [-11.529, 20.281, 17.347], [-13.885, 10.305, 17.357], [-20.227, 11.183, 19.709], [-15.528, 10.596, 19.709], [-17.878, 12.358, 19.709], [-20.227, 14.12, 19.709], [-10.829, 10.008, 19.709], [-13.179, 11.77, 19.709], [-15.528, 13.532, 19.709], [-17.878, 15.295, 19.709], [-20.227, 17.057, 19.709], [-10.829, 12.945, 19.709], [-13.179, 14.707, 19.709], [-15.528, 16.469, 19.709], [-17.878, 18.231, 19.709], [-20.227, 19.994, 19.709], [-10.829, 15.882, 19.709], [-13.179, 17.644, 19.709], [-15.528, 19.406, 19.709], [-17.878, 21.168, 19.709], [-10.829, 18.819, 19.709], [-13.179, 20.581, 19.709], [-21.793, 14.316, 22.062], [-17.094, 13.728, 22.062], [-19.444, 15.49, 22.062], [-21.793, 17.252, 22.062], [-12.396, 13.141, 22.062], [-14.745, 14.903, 22.062], [-17.094, 16.665, 22.062], [-19.444, 18.427, 22.062], [-21.793, 20.189, 22.062], [-12.396, 16.078, 22.062], [-14.745, 17.84, 22.062], [-17.094, 19.602, 22.062], [-19.444, 21.364, 22.062], [-21.793, 11.379, 22.062], [-12.396, 19.014, 22.062], [-14.745, 20.777, 22.062], [-17.094, 10.791, 22.062], [-19.444, 12.554, 22.062], [-12.396, 10.204, 22.062], [-14.745, 11.966, 22.062]]}, "notes_on_the_results": {"warnings": ["The ceramic's top, from which the height is taken, is at its highest Zn, and 0.46 Å above the bare face's. Of the atoms in its outer 1 Å, 2 of 2 Zn have risen by 0.46 Å and 4 of 16 O have sunk by 0.12 to 0.60 Å. The rest have kept their heights within 0.1 Å."]}, "run_times": ["search of a film's placings with PET-MAD (192 atoms): 152 s on 16 vCPUs (Intel Xeon).", "r²SCAN+rVV10 relaxation of a slab, 5 runs (80 to 192 atoms): 52 to 1,409 s each on 16 vCPUs (AMD EPYC, Intel Xeon).", "r²SCAN+rVV10 levels of a slab (192 atoms): 385 s on 16 vCPUs (Intel Xeon)."]}